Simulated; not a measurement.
{"formula": "Y2PdSi3", "space_group": "Imm2", "property": "Bader charges", "method": {"name": "r²SCAN, with Bader's analysis of the density", "program": "our DFT code", "known_error": "In our tests on over 100 crystals, our DFT code's and VASP's mean charges of an element differed by 0.01 e in the median, and by about 0.3 e at most, in perchlorates, where our DFT code's match a calculation with all the electrons."}, "notes": ["Sites are numbered by element in the order of the structure's list, and are given only where an element's atoms differ by 0.05 e or more.", "A Bader charge is not an oxidation state: in a salt it's usually smaller, and in an alloy it also counts how the atoms share the space.", "Our own script averages the atoms' charges, and gives any maximum of the density on a bond between two like atoms of a non-metal or metalloid to those atoms.", "Electrons between the atoms, as in an electride, count as an atom's unless the density has a maximum there."], "caution": "The crystal's structure or ground state is in some doubt; see the notes after the results.", "structure": {"cell": {"a": 3.947, "b": 4.145, "c": 14.227}, "sites": [["Y", "2a", 0, 0, 0], ["Y", "2b", 0, 0.5, 0.26], ["Pd", "2a", 0, 0, 0.5898], ["Si", "2a", 0, 0, 0.4256], ["Si", "2b", 0, 0.5, 0.6706], ["Si", "2b", 0, 0.5, 0.8339]], "relaxed_in": "r²SCAN", "starting_structure": "a guess, made by putting other elements into another crystal's structure, and relaxing or resizing it with learned potentials"}, "values": {"mean_charges_e": {"Y": 1.71, "Pd": -1.38, "Si": -0.68}, "charges_of_unlike_sites_e": {"Y1": 1.73, "Y2": 1.68, "Si1": -0.68, "Si2": -0.31, "Si3": -1.05}, "mean_basin_volumes_Å3": {"Y": 15.5, "Pd": 23.6, "Si": 20.6}}, "ground_state": {"method": "r²SCAN", "program": "our DFT code", "energy_above_hull_meV_per_atom": 56, "magnetic_order": "none"}, "notes_on_the_results": {"notes": ["The remaining notes are on the crystal's structure and ground state.", "The crystal lies 56 meV per atom above another structure of this formula, one from the Materials Project in space group P6/mmm."]}, "run_times": {"this_property": ["Our DFT code, r²SCAN single point with Bader charges (6 atoms, 800 k-points): 31 s on 4 vCPUs (Intel Xeon)."]}}